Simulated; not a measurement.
{"formula": "Ca4IrGa", "space_group": "C2/c", "property": "surface energy and work function", "of": {"face": "(1 1 0)", "termination": "CaGa, with Ca at 0.50 Å beneath it as cut"}, "method": {"name": "r²SCAN on a slab", "program": "dft", "known_error": "In our r²SCAN tests, work functions were 0.2 eV too low on average and up to 0.7 (37 faces of 16 crystals), and five elements' mean surface energies within 21% of measurement; compounds' are untested."}, "notes": ["The surface stress is rough: in our test on one face of a metal, it went from 0.8 to 1.9 N/m with the mesh and the thickness.", "The cut breaks 12.3 Ca–Ga (3.19 to 3.25 Å) and 10.3 Ca–Ca (3.57 to 3.82 Å) bonds per nm², for the two new faces together.", "The slab is bare and stoichiometric. A learned potential (PET-OMat) chose its cut and starting positions, from which r²SCAN relaxed it, with its middle held. A reconstruction may have been missed, and no other thickness was tried.", "The values leave out spin–orbit coupling."], "values": {"surface_energy_J_per_m2": 0.67, "work_function_eV": 3.17, "tensile_surface_stress_averaged_over_directions_N_per_m": 0.0, "outer_atoms_move_out_from_slab_middle_A": {"Ca": -0.06, "Ga": -0.35}}, "structure": {"cell": {"a": 9.097, "b": 13.551, "c": 6.167, "beta": 116.58}, "sites": [["Ca", "8f", 0.1175, 0.1703, 0.0758], ["Ca", "8f", 0.2108, 0.4349, 0.3094], ["Ir", "4e", 0, 0.002, 0.25], ["Ga", "4e", 0, 0.6347, 0.25]], "relaxed_in": "r²SCAN", "starting_structure": "a calculated one from the Alexandria database", "slab": {"atoms": 24, "thickness_A": 14.0, "surface_cell": {"a": 6.17, "b": 8.16, "gamma": 75.6}}}, "ground_state": {"method": "r²SCAN", "program": "dft", "energy_above_hull_meV_per_atom": 26, "magnetic_order": "none"}, "run_times": {"this_property": ["The learned potential PET-OMat, first guess at the structure, which DFT may not use (12 atoms): 7 s on 4 vCPUs (AMD EPYC).", "The learned potential PET-OMat, screening and relaxations of candidate slabs, 3 runs (at most 112 atoms): from 50 s (1 face) to 5.7 min (16 faces) on 16 vCPUs (AMD EPYC), summing to 7.9 min.", "r²SCAN relaxation in a fixed cell, 3 runs (24 atoms, cell with vacuum): from 38 s (30 k-points, 5 steps) to 80 s (30 k-points, 6 steps) on 16 vCPUs (Intel Xeon), summing to 2.8 min.", "r²SCAN single point, 6 runs: from 47 s (24 atoms, 63 k-points, cell with vacuum) to 2.0 min (12 atoms, 630 k-points) on 16 vCPUs (Intel Xeon), summing to 6.8 min.", "Together these used 4.7 vCPU-hours.", "These runs were for 3 cuts of its faces together."]}}